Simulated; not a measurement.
{"formula": "CrMnP2", "space_group": "Pmc2_1", "property": "electric field gradients and quadrupole couplings", "method": {"name": "r²SCAN", "program": "dft", "known_error": "In our tests on 74 crystals, none a known magnet or with a U, 83 quadrupole couplings lay typically 10% from the measured ones, but small ones can be far off, and in four salts with nearly degenerate d orbitals Fe's Mössbauer splittings were mostly 1.6 to 3 times too large."}, "notes": ["The gradients are for atoms at rest. Vzz is the tensor's principal value of largest size. A coupling is the size of eQVzz/h, for the isotope's tabulated quadrupole moment Q (Stone, IAEA, INDC(NDS)-0833, 2021). A site's number counts its element's sites in the structure's order.", "The gradients are those of the magnetic state, whose order, uneven filling of the orbitals or slight distortion can give a site a gradient or an asymmetry that the structure's symmetry forbids. Where it makes a site's atoms differ, the largest is given. An NQR line leaves out the hyperfine field of that order, which would split it.", "The remaining notes are on the crystal's structure and ground state.", "r²SCAN puts the magnetic metals Cr, Fe and Co too low in energy beside many of their compounds, so one that has been made can seem unstable, most of all where that element is among its competing phases.", "r²SCAN can give a metal moments that are too large, or that the real one lacks, and can choose the wrong order."], "caution": "Some of these results are doubtful; see the notes after them.", "values": {"sites": {"Cr": {"Vzz_1e21_V_per_m2": -2.11, "asymmetry": 0.72, "isotope": "53Cr", "quadrupole_coupling_size_MHz": 7.64, "highest_NQR_line_MHz": 4.14}, "Mn": {"Vzz_1e21_V_per_m2": -3.1, "asymmetry": 0.75, "Vzz_axis": "along c", "isotope": "55Mn", "quadrupole_coupling_size_MHz": 24.7, "highest_NQR_line_MHz": 6.82}, "P1": {"Vzz_1e21_V_per_m2": -2.36, "asymmetry": 0.43}, "P2": {"Vzz_1e21_V_per_m2": 2.63, "asymmetry": 0.68}}}, "structure": {"cell": {"a": 3.448, "b": 5.999, "c": 5.415}, "sites": [["Cr", "2a", 0, 0.037, 0], ["Mn", "2b", 0.5, 0.4525, 0.0216], ["P", "2a", 0, 0.3277, 0.3032], ["P", "2b", 0.5, 0.1755, 0.7117]], "relaxed_in": "r²SCAN", "starting_structure": "a calculated one from the Materials Project"}, "ground_state": {"method": "r²SCAN", "program": "dft", "energy_above_hull_meV_per_atom": 23, "magnetic_order": "antiferromagnetic"}, "notes_on_the_results": {"notes": ["By Löwdin's projections, Mn's d orbitals hold 5.71 electrons, and dxy + dx²−y² − (dxz + dyz)/2 − dz² is −0.09, with z along the axis of Vzz. These counts move charge from anions to cations, so they compare only between sites with like neighbours, and to about 0.03 electron. A positive imbalance makes Vzz more positive, but uneven p orbitals, which aren't counted, often outweigh it.", "At Cr, P1 and P2, a coarser mesh of k-points may change the gradient by up to a quarter, or by 0.04 × 10²¹ V/m² where it is small.", "The remaining notes are on the crystal's structure and ground state.", "Another structure of this formula, one from the Materials Project in space group Pmc2_1 too, with much the same sites, lies 17 meV per atom below the crystal."]}, "run_times": {"this_property": ["r²SCAN single point with electric field gradients, 2 runs (8 atoms, spin-polarised): 1.9 min (1,620 k-points) and 6.4 min (3,520 k-points) on 16 vCPUs (Intel Xeon).", "r²SCAN single point (8 atoms, 770 k-points, spin-polarised): 37 s on 16 vCPUs (AMD EPYC).", "Together these used 2.4 vCPU-hours."]}}